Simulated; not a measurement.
{"formula": "Sc4Co3Al16", "space_group": "P4/mmm", "property": "orbital make-up of the electronic states", "method": {"name": "r²SCAN, with Löwdin's projections of the states", "program": "our DFT code", "known_error": "In our tests on 61 crystals, our DFT code and VASP agreed within 0.05 eV on a centre and 1 point on a share nine times in ten, but another choice of orbitals often changes a share by 10 to 60% of itself, and typically moves a centre by 0.1 eV, or by 0.3 for an early metal's d and 0.7 for a metal's p."}, "notes": ["Our DFT code projects the states on free atoms' orbitals, made orthogonal by Löwdin's method, and our own script averages over energy, so counts and shares are approximate.", "A shell's centre is the mean energy of the middle 80% of its filled states, over all its element's atoms, and its marks are the means around their 10% and 90% points. Its count includes its share of the bonds, so a formally empty shell has one too.", "Energies are from the Fermi level, and states are counted down to −12 eV, or −17 for Sc 3d and Al 3p. A shell may have gaps between its marks, so its centre is a mean and needn't be a level. Weight in a distant band can pull a mark far out, and the centre too.", "Densities of states are of both spins, and are converged to about 5%, except beside narrow peaks and in dips. Those at the Fermi level are averaged over about 0.1 eV, so beside a steep edge they take in its tail.", "The rest of the states lies in shells that aren't named, such as most elements' outer s, or in no orbital, as between the atoms. Most metals' empty p shells aren't projected on, so their neighbours' counts and shares take in part of that weight.", "The d shell of Sc is wide enough to take in part of the neighbours' states, so its weight in the filled states and at the Fermi level can be too high.", "The remaining notes are on the crystal's structure and ground state.", "r²SCAN puts the magnetic metals Cr, Fe and Co too low in energy beside many of their compounds, so one that has been made can seem unstable, most of all where that element is among its competing phases."], "structure": {"cell": {"a": 5.863, "c": 10.815}, "sites": [["Sc", "4i", 0, 0.5, 0.1918], ["Co", "1a", 0, 0, 0], ["Co", "2e", 0, 0.5, 0.5], ["Al", "2g", 0, 0, 0.2117], ["Al", "2h", 0.5, 0.5, 0.1934], ["Al", "4j", 0.2744, 0.2744, 0], ["Al", "8r", 0.2501, 0.2501, 0.3812]], "relaxed_in": "r²SCAN", "starting_structure": "a calculated one from the Alexandria database"}, "values": {"filled_shells": {"Sc 3d": {"electrons_per_atom": 2.1, "centre_eV": -2.12, "lower_mark_eV": -5.3, "upper_mark_eV": -0.5}, "Co 3d": {"electrons_per_atom": 8.1, "centre_eV": -1.93, "lower_mark_eV": -3.3, "upper_mark_eV": -0.9}, "Al 3p": {"electrons_per_atom": 2.2, "centre_eV": -3.54, "lower_mark_eV": -7.5, "upper_mark_eV": -0.9}}, "states_at_the_fermi_level_per_eV_per_atom": 0.24, "mean_states_per_eV_per_atom_in_ranges_from_the_fermi_level": {"−1.5 to 0 eV": 0.56, "−0.3 to 0 eV": 0.28, "0 to 0.3 eV": 0.26, "0 to 1.5 eV": 0.38}, "shares_at_the_fermi_level_percent": {"Al 3p": 40, "Sc 3d": 28, "Co 3d": 23, "the rest": 10}, "states_at_the_fermi_level_per_eV_per_atom_of_its_element": {"Sc 3d": 0.38, "Co 3d": 0.42, "Al 3p": 0.14}}, "ground_state": {"method": "r²SCAN", "program": "our DFT code", "energy_above_hull_meV_per_atom": 32, "magnetic_order": "none"}, "notes_on_the_results": {"notes": ["Within 1.5 eV of the Fermi level the density of states, per eV and atom and averaged over about 0.1 eV, is highest (0.97) at −1.35 eV. Within 1.5 eV of the Fermi level it is lowest (0.21) at +0.40 eV."]}, "run_times": {"this_property": ["Our DFT code, r²SCAN single point with density of states (23 atoms, 144 k-points, 726-point k-mesh for the density of states): 34 s on 16 vCPUs (AMD EPYC)."]}}